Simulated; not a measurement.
{"formula": "Ba2In5Ge3", "space_group": "P-4m2", "property": "electric field gradients and quadrupole couplings", "method": {"name": "r²SCAN", "program": "dft", "known_error": "In our tests on 74 crystals, 83 quadrupole couplings of various elements lay typically 10% from the measured ones, and within 25% four times in five, though small ones can be far off."}, "notes": ["The gradients are for atoms at rest. Vzz is the tensor's principal value of largest size. A coupling is the size of eQVzz/h, for the isotope's tabulated quadrupole moment Q (Stone, IAEA, INDC(NDS)-0833, 2021). A site's number counts its element's sites in the structure's order.", "Spin–orbit coupling is left out, which can move the gradients at and beside In. In our tests it moved some heavy elements' by next to nothing, and Bi's in Bi₂Se₃ by over half."], "caution": "Some of these results are doubtful; see the notes after them.", "values": {"sites": {"Ba": {"Vzz_1e21_V_per_m2": 0.69, "asymmetry": 0.69, "isotope": "137Ba", "quadrupole_coupling_size_MHz": 3.96, "highest_NQR_line_MHz": 2.13}, "In1": {"Vzz_1e21_V_per_m2": -9.93, "asymmetry": 0.0, "Vzz_axis": "along c", "isotope": "115In", "quadrupole_coupling_size_MHz": 185, "highest_NQR_line_MHz": 30.9}, "In2": {"Vzz_1e21_V_per_m2": -10.4, "asymmetry": 0.0, "Vzz_axis": "along c", "isotope": "115In", "quadrupole_coupling_size_MHz": 195, "highest_NQR_line_MHz": 32.5}, "In3": {"Vzz_1e21_V_per_m2": -4.18, "asymmetry": 0.0, "Vzz_axis": "along c", "isotope": "115In", "quadrupole_coupling_size_MHz": 77.9, "highest_NQR_line_MHz": 13.0}, "In4": {"Vzz_1e21_V_per_m2": 0.76, "asymmetry": 0.68, "Vzz_axis": "along c (towards a neighbouring Ge)", "isotope": "115In", "quadrupole_coupling_size_MHz": 14.2, "highest_NQR_line_MHz": 2.27}, "Ge1": {"Vzz_1e21_V_per_m2": -11.4, "asymmetry": 0.0, "isotope": "73Ge", "quadrupole_coupling_size_MHz": 53.8, "highest_NQR_line_MHz": 8.97}, "Ge2": {"Vzz_1e21_V_per_m2": 5.62, "asymmetry": 0.22, "isotope": "73Ge", "quadrupole_coupling_size_MHz": 26.6, "highest_NQR_line_MHz": 4.42}}}, "structure": {"cell": {"a": 5.077, "c": 10.798}, "sites": [["Ba", "2g", 0, 0.5, 0.2612], ["In", "1a", 0, 0, 0], ["In", "1b", 0.5, 0.5, 0], ["In", "1c", 0.5, 0.5, 0.5], ["In", "2g", 0, 0.5, 0.8565], ["Ge", "1d", 0, 0, 0.5], ["Ge", "2g", 0, 0.5, 0.6038]], "relaxed_in": "r²SCAN", "starting_structure": "a calculated one from the Alexandria database"}, "ground_state": {"method": "r²SCAN", "program": "dft", "energy_above_hull_meV_per_atom": 67, "magnetic_order": "none"}, "notes_on_the_results": {"notes": ["At In4, a coarser mesh of k-points changes the gradient by 11%.", "By Löwdin's projections, In1's p orbital along the axis of Vzz holds 0.77 electrons, and the two across it 0.60 each on average; In2's p orbital along the axis of Vzz holds 0.77 electrons, and the two across it 0.60 each on average; In3's p orbital along the axis of Vzz holds 0.68 electrons, and the two across it 0.58 each on average. These counts move charge from anions to cations, so they compare only between sites with like neighbours, and to about 0.03 electron. In our tests an imbalance of under 0.2 electron followed the gradient poorly.", "At Ba, Ge1 and Ge2, a coarser mesh of k-points may change the gradient by up to a quarter, or by 0.04 × 10²¹ V/m² where it is small."]}, "run_times": {"this_property": ["r²SCAN single point with electric field gradients (10 atoms, 1,440 k-points): 25 s on 16 vCPUs (AMD EPYC).", "r²SCAN single point with electric field gradients (10 atoms, 648 k-points): 55 s on 4 vCPUs (AMD EPYC).", "r²SCAN single point (10 atoms, 294 k-points): 41 s on 4 vCPUs (AMD EPYC).", "Together these used 13 vCPU-minutes."]}}